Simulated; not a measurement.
{"formula": "LaYCo4", "space_group": "Pmmm", "property": "magnetic moments under pressure", "method": {"name": "r²SCAN, from cells of slightly less and more volume with the shape and atoms relaxed, at 0 K", "program": "our DFT code", "known_error": "In our tests of r²SCAN on three strongly magnetic metals, the net moment's fall with pressure was within 12% of the measured one in two of them, but three times too small in YFe₂, and in 29 crystals whose d ln m/d ln V was 1 or more, another meta-GGA found no magnetic order in half, and typically differed by a factor of two in the rest."}, "notes": ["The remaining notes are on the crystal's structure and ground state.", "r²SCAN puts the magnetic metals Cr, Fe and Co too low in energy beside many of their compounds, so one that has been made can seem unstable, most of all where that element is among its competing phases.", "r²SCAN can give a metal moments that are too large, or that the real one lacks, and can choose the wrong order."], "values": {"log_moment_slope_with_log_volume": 0.89, "hydrostatic_bulk_modulus_GPa": 93.3}, "structure": {"cell": {"a": 3.923, "b": 4.185, "c": 6.823}, "sites": [["La", "1a", 0, 0, 0], ["Y", "1d", 0.5, 0, 0.5], ["Co", "2r", 0, 0.5, 0.3361], ["Co", "2t", 0.5, 0.5, 0.1696]], "relaxed_in": "r²SCAN", "starting_structure": "a calculated one from the Alexandria database"}, "ground_state": {"method": "r²SCAN", "program": "our DFT code", "energy_above_hull_meV_per_atom": 71, "magnetic_order": "antiferromagnetic"}, "repeats": [{"of": "a calculation under pressure", "report": ["This is VASP's calculation of the response to pressure, in r²SCAN, after the crystal was relaxed again.", "Under pressure: with 2% less and more volume (steps of 0.02 in ln V), and the shape and atoms relaxed, in the same magnetic order, the pressure changes by +2.21 and −1.51 GPa, which is a bulk modulus of 93.2 GPa.", "The integral of the spin density's size, which is 1.40 μB per atom, changes by −1.76% when squeezed and by +1.77% when stretched, so d ln m/d ln V is 0.88.", "To allow for noise, this repeat takes a kink 1.5 times as large as a first run would. It may leave a strained cell's shape less fully relaxed."], "run_times": {"this_calculation": ["The learned potential PET-OMat, finite-difference Hessian to precondition DFT's relaxation, 4 runs (12 atoms): 7 to 14 s each on 4 vCPUs (AMD EPYC), summing to 46 s."]}}], "notes_on_the_results": {"notes": ["With 2% less and more volume (steps of 0.02 in ln V), and the shape and atoms relaxed, in the same magnetic order, the pressure changes by +1.93 and −1.80 GPa, which is a bulk modulus of 93.3 GPa. Each 1% of volume changes a by 0.27%, b by 0.47% and c by 0.26%.", "The integral of the spin density's size, which is 1.40 μB per atom, changes by −1.80% when squeezed and by +1.75% when stretched, so d ln m/d ln V is 0.89."]}, "run_times": {"this_property": ["Our DFT code, r²SCAN relaxation in a fixed cell, 6 runs (12 atoms, 396 k-points, spin-polarised): from 31 s to 57 s (both of those: 3 steps) on 16 vCPUs, summing to 4.3 min."]}}